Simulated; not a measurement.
{"formula": "Tl2PbSnCl6", "space_group": "P2_1/c", "property": "electric field gradients and quadrupole couplings", "method": {"name": "r²SCAN+rVV10", "program": "dft", "known_error": "In our tests on 74 crystals, 83 quadrupole couplings of various elements lay typically 10% from the measured ones, and within 25% four times in five, though small ones can be far off."}, "notes": ["The gradients are for atoms at rest. Vzz is the tensor's principal value of largest size. A coupling is the size of eQVzz/h, for the isotope's tabulated quadrupole moment Q (Stone, IAEA, INDC(NDS)-0833, 2021). A site's number counts its element's sites in the structure's order.", "Spin–orbit coupling is left out, which can move the gradients at and beside Tl, Pb and Sn. In our tests it moved some heavy elements' by next to nothing, and Bi's in Bi₂Se₃ by over half.", "We haven't compared a gradient at Tl and Pb with measurement, so the known error doesn't cover it.", "The remaining notes are on the crystal's structure and ground state.", "Without spin–orbit coupling, the gap in r²SCAN+rVV10 of a halide of Tl or Pb is typically about 10% too narrow.", "With spin–orbit coupling a gap in r²SCAN+rVV10 is usually too narrow, so it needn't be nearer the real one than the gap without."], "caution": "Some of these results are doubtful; see the notes after them.", "structure": {"cell": {"a": 6.974, "b": 8.054, "c": 12.811, "beta": 122.91}, "sites": [["Tl", "4e", 0.2933, 0.0926, 0.7504], ["Pb", "2a", 0, 0, 0], ["Sn", "2d", 0.5, 0, 0.5], ["Cl", "4e", 0.13, 0.0348, 0.2528], ["Cl", "4e", 0.219, 0.6812, 0.0549], ["Cl", "4e", 0.3972, 0.1866, 0.056]], "relaxed_in": "r²SCAN+rVV10", "starting_structure": "a calculated one from the Alexandria database"}, "values": {"sites": {"Tl": {"Vzz_1e21_V_per_m2": -3.75, "asymmetry": 0.49}, "Pb": {"Vzz_1e21_V_per_m2": -2.54, "asymmetry": 0.92}, "Sn": {"Vzz_1e21_V_per_m2": -1.12, "asymmetry": 0.71}, "Cl1": {"Vzz_1e21_V_per_m2": 6.62, "asymmetry": 0.6, "Vzz_axis": "at 16° to its shortest bond (to Sn)", "isotope": "35Cl", "quadrupole_coupling_size_MHz": 13.1, "highest_NQR_line_MHz": 6.92}, "Cl2": {"Vzz_1e21_V_per_m2": 7.19, "asymmetry": 0.23, "Vzz_axis": "at 26° to its shortest bond (to Sn)", "isotope": "35Cl", "quadrupole_coupling_size_MHz": 14.2, "highest_NQR_line_MHz": 7.16}, "Cl3": {"Vzz_1e21_V_per_m2": 7.37, "asymmetry": 0.19, "Vzz_axis": "towards a neighbouring Sn", "isotope": "35Cl", "quadrupole_coupling_size_MHz": 14.6, "highest_NQR_line_MHz": 7.32}}}, "ground_state": {"method": "r²SCAN+rVV10", "program": "dft", "energy_above_hull_meV_per_atom": 42, "magnetic_order": "none"}, "notes_on_the_results": {"notes": ["By Löwdin's projections, Cl1's p orbital along the axis of Vzz holds 1.72 electrons, and the two across it 1.86 each on average; Cl2's p orbital along the axis of Vzz holds 1.72 electrons, and the two across it 1.87 each on average; Cl3's p orbital along the axis of Vzz holds 1.72 electrons, and the two across it 1.87 each on average. These counts move charge from anions to cations, so they compare only between sites with like neighbours, and to about 0.03 electron. In our tests an imbalance of under 0.2 electron followed the gradient poorly.", "Where the asymmetry is near 1, Vzz's sign and axis say little."]}, "run_times": {"this_property": ["r²SCAN+rVV10 single point with electric field gradients (20 atoms, 72 k-points): 7 s on 16 vCPUs (AMD EPYC).", "r²SCAN+rVV10 single point (20 atoms, 72 k-points): 25 s on 16 vCPUs (Intel Xeon).", "Together these used 8.5 vCPU-minutes."]}}